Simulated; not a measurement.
{"formula": "VCoNiIr", "space_group": "Pmmm", "property": "Mössbauer parameters", "of": {"nucleus": "193Ir"}, "method": {"name": "r²SCAN", "program": "dft", "known_error": "These runs use the DFT code's usual PAW data, as the ground state did."}, "notes": ["The hyperfine field rests on the calculated magnetic order, leaves out its orbital and dipolar parts, which can be as large, and isn't given as a value. It has hardly been tested at this nucleus, and may be several times off.", "Spin–orbit coupling is left out, which can move the gradients at and beside Ir. In our tests it moved some heavy elements' by next to nothing, and Bi's in Bi₂Se₃ by over half.", "The gradients are those of the magnetic state, whose order, uneven filling of the orbitals or slight distortion can give a site a gradient or an asymmetry that the structure's symmetry forbids.", "The remaining notes are on the crystal's structure and ground state.", "r²SCAN puts the magnetic metals Cr, Fe and Co too low in energy beside many of their compounds, so one that has been made can seem unstable, most of all where that element is among its competing phases.", "r²SCAN can give a metal moments that are too large, or that the real one lacks, and can choose the wrong order."], "structure": {"cell": {"a": 3.599, "b": 3.636, "c": 3.678}, "sites": [["V", "1a", 0, 0, 0], ["Co", "1d", 0.5, 0, 0.5], ["Ni", "1g", 0, 0.5, 0.5], ["Ir", "1f", 0.5, 0.5, 0]], "relaxed_in": "r²SCAN", "starting_structure": "a calculated one from the Alexandria database"}, "values": {"sites": {"Ir": {"isomer_shift_mm_per_s": 1.46, "quadrupole_splitting_mm_per_s": -1.3, "Vzz_1e21_V_per_m2": -8.4, "asymmetry": 0.09, "Vzz_axis": "along c", "contact_hyperfine_field_T": null}}}, "ground_state": {"method": "r²SCAN", "program": "dft", "energy_above_hull_meV_per_atom": 21, "magnetic_order": "ferrimagnetic"}, "notes_on_the_results": {"notes": ["The parameters are for atoms at rest. Velocities are for the γ ray of 73 keV. The splitting has the sign of eQVzz, for the ground level's tabulated quadrupole moment Q of +751 mb (Stone, IAEA, INDC(NDS)-0833, 2021).", "At Ir the calculation gives a contact hyperfine field of −11.5 T, counted as positive along the crystal's net spin moment.", "By Löwdin's projections in the DFT code, Ir's d orbitals hold 8.03 electrons, and dxy + dx²−y² − (dxz + dyz)/2 − dz² is −0.03, with z along the axis of Vzz. These counts move charge from anions to cations, so they compare only between sites with like neighbours, and to about 0.03 electron. A positive imbalance makes Vzz more positive, but uneven p orbitals, which aren't counted, often outweigh it.", "The isomer shift is against Ir metal, from the density at the nucleus by a straight line that is fitted to the measured shifts of 7 sites. So few sites make the known error itself unsure, and five of them are complex ions, which we calculated in salts of our own choice."]}, "run_times": {"this_property": ["r²SCAN single point with electric field gradients (4 atoms, 20,328 k-points, spin-polarised): 63 s on 16 vCPUs (AMD EPYC).", "r²SCAN single point with electric field gradients on a coarser k-mesh as a check (4 atoms, 8,160 k-points, spin-polarised): 68 s on 16 vCPUs (Intel Xeon).", "r²SCAN single point (4 atoms, 4,394 k-points, spin-polarised): 71 s on 16 vCPUs (AMD EPYC).", "Together these used 54 vCPU-minutes."]}}